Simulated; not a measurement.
{"formula": "NpCl3", "space_group": "P6_3/m", "property": "electronic permittivity and Born charges", "method": {"name": "HSE06 perturbation theory, with the ions held, on the structure from r²SCAN+rVV10, in its magnetic order and averaged over that order's domains", "program": "dft", "known_error": "In our tests of HSE06 on 15 magnetic insulators, beside four in which it gave no value or didn't finish, the electronic permittivity was typically 6% from the measured one, and no crystal's mean error was much over 10%, except in two compounds of Eu, whose values were 20 and 51% too high."}, "notes": ["The indices and the reflectance, at normal incidence, hold well below the gap and above the vibrations, and the polarisability is by Clausius and Mossotti's relation. A single permittivity is a mean over directions, and the single index and the reflectance follow from the mean electronic permittivity. The principal indices are listed lowest first, and the birefringence is their spread.", "Tensors have x along a and y in the plane of a and b, and a Born tensor is that of the atom at its site's listed position, with a row for each direction of the field.", "The structure's stability wasn't tested in HSE06.", "The values leave out spin–orbit coupling.", "The remaining notes are on the crystal's structure and ground state.", "A partly filled 5f shell has several states in r²SCAN, and a calculation can end in one that is up to 0.1 eV per atom above the lowest, with another gap and another ranking of the magnetic orders.", "The ground state's moments on neptunium are the spins alone, without the orbital moments that spin–orbit coupling brings. The real moments on neptunium, and their order, may be quite different, or they may vanish.", "r²SCAN puts the filled 5f levels of neptunium too high and the empty ones too low, so the real gap may be much wider than r²SCAN's, as it was by 1.5 to 2 eV in our tests of three dioxides.", "With spin–orbit coupling a gap in r²SCAN+rVV10 is usually too narrow, so it needn't be nearer the real one than the gap without.", "r²SCAN+rVV10 can choose the wrong magnetic order, or give one to a crystal that really has none."], "caution": "Some of these results are doubtful; see the notes after them.", "structure": {"cell": {"a": 7.391, "c": 4.268}, "sites": [["Np", "2c", "1/3", "2/3", 0.25], ["Cl", "6h", 0.386, 0.0849, 0.25]], "relaxed_in": "r²SCAN+rVV10", "starting_structure": "a measured one from the Crystallography Open Database"}, "values": {"electronic_permittivity": 3.9, "refractive_index": 1.97, "principal_refractive_indices": [1.956, 1.956, 2.009], "birefringence": 0.053, "reflectance_below_the_gap": 0.107, "electronic_polarisability_Å3_per_formula_unit": 11.8, "electronic_permittivity_tensor": [[3.83, 0, 0], [0, 3.83, 0], [0, 0, 4.04]], "born_charges_e": [{"site": "Np", "mean": 4.02, "tensor": [[3.82, 0, 0], [0, 3.82, 0], [0, 0, 4.43]]}, {"site": "Cl", "mean": -1.34, "tensor": [[-0.7, -0.01, 0], [-0.01, -1.85, 0], [0, 0, -1.48]]}]}, "ground_state": {"method": "r²SCAN+rVV10", "program": "dft", "energy_above_hull_meV_per_atom": 0, "magnetic_order": "antiferromagnetic"}, "notes_on_the_results": {"notes": ["The field's k-mesh was a little too coarse. So HSE06's response is corrected by half of the change that PBEsol+U shows from that mesh to a converged one, since HSE06's electronic permittivity changed by about that share in our tests. Uncorrected, the mean electronic permittivity is 3.89.", "The remaining notes are on the crystal's structure and ground state.", "In its magnetic order, a distortion shifts atoms by up to 0.03 Å, which is averaged out in the structure that is given."]}, "run_times": {"this_property": ["HSE06 single point (16 atoms, 12 k-points, spin-polarised): 4.3 min on 16 vCPUs (Intel Xeon).", "HSE06 DFPT permittivity and Born charges with their ground state (16 atoms, 12 k-points, spin-polarised): 39 min on 32 vCPUs (AMD EPYC).", "PBEsol+U single point, 4 runs (16 atoms, spin-polarised): from 12 s (18 k-points, light settings) to 43 s (3×3×3 k-mesh) on 4 vCPUs (AMD EPYC), summing to 87 s.", "PBEsol+U single point, 2 runs (16 atoms, spin-polarised): 15 s (5×5×5 k-mesh) and 31 s (3×3×3 k-mesh) on 16 vCPUs (AMD EPYC).", "PBEsol+U search for the lowest filling of the orbitals, 2 runs (16 atoms, 9 k-points, spin-polarised, light settings): 7 to 80 s each on 4 vCPUs (AMD EPYC).", "PBEsol+U single point with band energies, 2 runs (16 atoms, 5×5×5 k-mesh, spin-polarised): 19 s (bands at 31 k-points) and 27 s (bands at 48 k-points) on 16 vCPUs (AMD EPYC).", "PBEsol+U DFPT permittivity and Born charges with their ground state, 2 runs (16 atoms, spin-polarised): 88 s (12 k-points) and 2.8 min (3×3×3 k-mesh, 4×4×4 k-mesh for the field's response in a reduced basis) on 16 vCPUs (AMD EPYC).", "Together these used 24 vCPU-hours."]}}